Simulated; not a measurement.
{"molecule": "SiH2(NHtBu)", "what": "The cross section and rate for the ionisation of (tert-butylamido)dihydridosilicon by electrons, with its polarisability, in the gas", "formula": "C4H12NSi", "ligands": {"NHtBu": "tert-butylamido"}, "about": "Each species is calculated as one molecule in vacuum, in its lowest form found. Molecules are chosen to fill series, and some have never been made.", "series": ["The ions of MH2(NHtBu), in the gas", "The ions of Si(NHtBu)X2, in the gas", "The ions of SiH2X, in the gas", "The ions of SiHₙ(NHtBu), in the gas", "The ions of SiH₃₋ₙ(NHtBu)ₙ, in the gas", "The ions of SiH2(NHtBu)ₙ, in the gas"], "method": {"structure": "The lowest form found of the neutral, a doublet, from starts that the learned potential OrbMol-v2 proposed. It was relaxed in ωB97X-D3(BJ), in PySCF.", "cross_section": "The binary-encounter-Bethe (BEB) model of Kim and Rudd (Phys. Rev. A 50, 3954), a formula with no fitted constant, on the binding and kinetic energies of Hartree–Fock orbitals from PySCF 2.15.1. Those are in def2-TZVP. The level with the largest share (97%) of the orbital that ωB97X-D3(BJ)'s ion lacks is moved to ωB97M-V's vertical ionisation energy, as is any that lies above that, and the others keep Hartree–Fock's energies, which are often too deep. The rates depend strongly on those levels, so they're rougher than the peak. It's the total over all the ions that a collision gives, but leaves out excitation followed by autoionisation. Orbitals of like energies are listed together. Atoms beyond Ne have that basis uncontracted, and SBKJC core potentials, after Huo and Kim (Chem. Phys. Lett. 319, 576). Ionisation from those cores is left out.", "on_G₀W₀'s_levels": "The same sum, on ωB97X-D3(BJ)'s orbitals in that basis, with their binding energies from PySCF's G₀W₀ (density-fitted, by analytic continuation), and with no level moved. Each estimates a band of the photoelectron spectrum, without spin–orbit coupling, though beyond about 20 eV a real band often breaks up into satellites. Levels that DFT puts deeper than 40 eV only keep DFT's energies, and are marked so. A level's make-up is Löwdin's, in the free atoms' orbitals. Each spin has levels of its own, which only roughly stand for the ion's multiplets.", "dipole_and_polarisability": "ωB97M-V without its VV10 term, in PySCF, with all electrons in x2c-TZVPPall and diffuse functions. The polarisability is the electronic part alone, from the dipole in small static fields."}, "checks_against_measurements": ["On 13 measured peak cross sections of main-group molecules (etchants, CO2 and halides of Si, Ga, Ge and Sn), BEB on Hartree–Fock's levels is off by a mean of 1.54 Å² (20.6%), and it misses the limits that were set beforehand (20% in values, 50% in their differences, and 85% of those with the right sign). Its mean signed error is -9.8%, and its largest is 3.71 Å². Its differences between related molecules are 38% off, and 10 of the 11 that are clearly not zero have the right sign. On those 13, BEB on G₀W₀'s levels is off by 22.7%, and misses the limits too. On 7 more (alcohols, oxides of nitrogen and C2H2), which are too few to judge, the two are off by 12.5% and 20.6%, or 16.1% and 19.5% with a rough value for SiMe4.", "The rates, and the cross sections away from the peak, aren't checked.", "On 240 measured photoelectron bands up to 20 eV, of 50 small closed-shell molecules with no metal (matched in order), G₀W₀ is off by a mean of 0.24 eV (1.6%) and at most 1.0 eV, which passes the limit of 3% that was set beforehand. On 58 measured first bands of closed shells, many with heavy atoms, G₀W₀ is off by a mean of 0.15 eV (1.3%) and at most 0.5 eV, which passes the limit of 3% that was set beforehand. Radicals' aren't checked.", "On 16 measured polarisabilities (of hydrides, halides, three metallocenes and OsO4), ωB97M-V is off by a mean of 0.31 Å³ (3.6%), which passes the limit of 6% that was set beforehand, as do its trends. It had no case like this one, so this counts as unchecked."], "vertical_ionisation_energy_eV": {"ωB97M-V": 7.01, "PBE0-D3(BJ)": 7.12, "r²SCAN-D4": 7.1, "B2GP-PLYP-D3(BJ)": 7.01, "CCSD(T)": 7.01}, "Hartree–Fock_orbitals_[binding_eV,kinetic_eV,electrons]": [[8.1, 22.8, 1, "moved to the ionisation energy"], [10.2, 38.8, 1], [11.4, 34.6, 1], [12.4, 21.8, 1], [12.6, 31.8, 2], [12.8, 22.8, 1], [13.2, 33.4, 2], [13.6, 31.8, 2], [14.0, 28.3, 2], [14.4, 30.2, 2], [15.0, 26.3, 3], [15.4, 26.9, 1], [16.4, 23.8, 2], [16.6, 26.7, 2], [17.5, 28.3, 2], [18.6, 25.1, 1], [19.2, 23.4, 1], [20.9, 34.5, 2], [25.5, 34.6, 4], [28.1, 40.3, 2], [32.4, 43.5, 2], [305.6, 435.9, 8], [422.8, 601.8, 2]], "BEB_cross_section_Å²": {"8 eV": 0.189, "10 eV": 0.565, "12 eV": 1.0, "15 eV": 2.35, "20 eV": 5.97, "30 eV": 11.4, "50 eV": 15.8, "70 eV": 16.7, "100 eV": 16.1, "200 eV": 12.6, "500 eV": 7.31, "1000 eV": 4.41}, "its_peak": {"eV": 72, "Å²": 16.7}, "BEB_rate_coefficient_for_Maxwellian_electrons_m³_per_s": {"kT = 2 eV": {"value": 7.2e-16, "with_the_methods'_highest_and_lowest_ionisation_energies": [6.8e-16, 7.2e-16]}, "kT = 3 eV": {"value": 4.2e-15, "with_the_methods'_highest_and_lowest_ionisation_energies": [4e-15, 4.2e-15]}, "kT = 5 eV": {"value": 2.3e-14, "with_the_methods'_highest_and_lowest_ionisation_energies": [2.3e-14, 2.3e-14]}, "kT = 10 eV": {"value": 1.2e-13, "with_the_methods'_highest_and_lowest_ionisation_energies": [1.2e-13, 1.2e-13]}}, "on_G₀W₀'s_levels": {"G₀W₀_levels_[binding_eV,kinetic_eV,electrons,make-up]": [[7.4, 23.6, 1, "50% Si 3p, 23% N 2p"], [9.5, 38.2, 1, "65% N 2p"], [10.3, 35.2, 1, "50% N 2p, 22% Si 3p"], [11.8, 23.2, 1, "49% H 1s, 23% Si 3p"], [11.9, 31.3, 2, "46% C 2p, 31% H 1s"], [12.2, 24.1, 1, "44% H 1s, 24% Si 3p"], [12.4, 33.9, 2, "62% C 2p, 27% H 1s"], [12.8, 32.5, 2, "38% C 2p, 30% H 1s"], [13.3, 29.1, 2, "56% C 2p, 42% H 1s"], [13.6, 31.2, 2, "49% C 2p, 37% H 1s"], [14.2, 27.0, 3, "51% C 2p, 34% H 1s"], [14.5, 27.4, 1, "41% C 2p, 34% H 1s"], [15.3, 24.6, 2, "51% C 2p, 31% H 1s"], [15.5, 27.2, 2, "64% C 2p, 24% H 1s"], [16.3, 29.1, 2, "54% C 2p, 22% H 1s"], [17.3, 25.0, 2, "35% N 2p, 27% H 1s"], [18.9, 34.5, 2, "24% H 1s, 23% N 2p"], [22.6, 35.3, 4, "46% C 2s, 32% H 1s"], [24.5, 41.2, 2, "36% C 2s, 21% H 1s"], [27.7, 43.9, 2, "37% N 2s, 30% C 2s"], [279.7, 435.5, 8, "99% C 1s", "DFT's"], [391.8, 601.3, 2, "100% N 1s", "DFT's"]], "BEB_cross_section_Å²": {"8 eV": 0.102, "10 eV": 0.472, "12 eV": 1.02, "15 eV": 2.92, "20 eV": 7.15, "30 eV": 13.2, "50 eV": 17.7, "70 eV": 18.5, "100 eV": 17.8, "200 eV": 13.8, "500 eV": 7.94, "1000 eV": 4.78}, "its_peak": {"eV": 70, "Å²": 18.5}, "BEB_rate_coefficient_for_Maxwellian_electrons_m³_per_s": {"kT = 2 eV": 7e-16, "kT = 3 eV": 4.6e-15, "kT = 5 eV": 2.7e-14, "kT = 10 eV": 1.3e-13}, "agreement": "Its first level, at 7.38 eV, is 5% above ωB97M-V's vertical ionisation energy. Its peak is 11% above that on Hartree–Fock's levels, and its rate at kT = 3 eV is 10% above theirs."}, "in_ωB97M-V": {"dipole_moment_D": 1.81, "mean_polarisability_Å³": 14.0}, "atoms_in_ωB97X-D3(BJ)_Å": "Si 0.000 0.000 0.000; H 1.379 0.193 0.540; H -0.159 -1.409 -0.474; C -2.055 0.040 -2.346; C -1.273 1.346 -2.190; C -0.751 1.806 -3.558; C -2.180 2.428 -1.584; N -0.116 1.108 -1.315; H -1.415 -0.754 -2.760; H -2.912 0.187 -3.022; H -2.451 -0.305 -1.376; H -0.162 2.732 -3.458; H -1.585 2.009 -4.249; H -0.104 1.034 -4.002; H -2.549 2.108 -0.596; H -1.623 3.371 -1.451; H -3.047 2.634 -2.232; H 0.476 1.925 -1.240", "run_times": ["ωB97X-D3(BJ) relaxations of a neutral species, with its vibrations, and its single points in four functionals and with spin–orbit coupling, and its ions at that structure, its Hartree–Fock orbitals and its dipole in small fields, in PySCF (18 atoms): 794 s on 8 vCPUs (AMD EPYC).", "ωB97X-D3(BJ) single points of a neutral and its cation, with the neutral's Hartree–Fock orbitals and G0W0 levels, in PySCF (18 atoms): 101 s on 4 vCPUs (AMD EPYC)."]}